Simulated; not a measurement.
{"material": "amorphous SiO₂/largely crystalline HfO₂ with an oxide layer of 50% Ge and 50% Ti", "family": "dipole layers between amorphous silica and largely crystalline hafnia", "design": {"dopant": "Ge", "codopant": "Ti", "share": 50}, "added_cations_1e14_per_cm2": {"Ge": 3.63, "Ti": 3.63}, "method": "Learned potentials made this structure. NEP89 quenched the two films, and PET-MAD relaxed them, and then, with every mass set to 25 u, melted the middle of the stack at 5000 K, held it at 3200 K for 4.5 ps, cooled it to 1400 K in 9 ps and then to 100 K, and relaxed it. r²SCAN at 500 eV (PAW, Γ point, dipole correction) then relaxed it for up to 12 steps, towards 0.12 eV/Å. Atoms tagged 0 stayed where the potentials put them, and those tagged 2 moved as one body. The undoped stacks' and crystalline oxides' values were calculated beforehand in the DFT code, with the same PAW files. A threshold shift is the vacuum step of a blank, which is the same stack with a layer of HfO₂, less this stack's.", "check_against_measurements": "This method missed its check: for six elements, differences between mean shifts were 0.32 V off, where 0.25 was allowed and predicting no change gives 0.44. That supports a large change's direction, and not its size. The other quantities are unchecked. No measured shift was compared for Ge. Measured with Ti alone, in other stacks: about +0.25 V for 1 nm of its oxide (Maeng et al., Applied Physics Letters 96, 082905, 2010).", "limits": "There is no silicon channel, gate metal or fixed charge, and the layer was put at the interface by hand. The potentials have no explicit long-range electrostatics. PET-MAD's energies favour large dipoles more than r²SCAN's do, so it probably exaggerates differences between layers. The slab's free faces can set its gap. The melt's height is fixed by an assumed volume for each oxide, which the added thickness mostly repeats.", "note": "This is one small glass. Its step scatters from glass to glass by 0.6 to 1.2 V, depending on the layer, so only the mean of many is a prediction. A state's shares are as the DFT code divides it among the atoms, and another division would give other shares.", "zero_of_the_shifts": "The blank only adds HfO₂ to HfO₂, which should shift nothing, yet its vacuum step lies 0.26 ± 0.05 V from that of the stack with no layer, for an unknown cause. So the zero of these shifts is unsure by about that much, and those from the blank were mostly more negative than the measured ones. This layer's mean shift is negative from the blank and positive from the stack with no layer, so the calculation doesn't show which way it moves a threshold.", "threshold_shift_of_all_cells_V": {"mean": -0.12, "standard_error": 0.07, "cells": 124, "mean_from_the_stack_with_no_layer": 0.134}, "r2SCAN": {"vacuum_step_hafnia_less_silica_eV": -2.668, "slab_gap_eV": 2.323, "highest_filled_state_shares": {"O": 0.95, "Si": 0.0, "Hf": 0.02, "Ti": 0.0, "Ge": 0.03}, "lowest_empty_state_shares": {"O": 0.21, "Si": 0.0, "Hf": 0.04, "Ti": 0.75, "Ge": 0.01}, "threshold_shift_V": 1.329, "largest_force_left_eV_per_angstrom": 0.098, "dopants": {"Ge": {"effective_coordination_number": 3.95, "oxygen_bond_angstrom": 1.774, "share_of_its_oxygens_on_Si": 0.38, "share_of_its_oxygens_on_Hf": 0.69}, "Ti": {"effective_coordination_number": 4.28, "oxygen_bond_angstrom": 1.856, "share_of_its_oxygens_on_Si": 0.31, "share_of_its_oxygens_on_Hf": 0.75}}, "Si_O_Si_bridges": 41, "oxygens_on_one_Si": 14, "O_O_bonds": 0}, "structure_from_the_learned_potentials": {"cell_angstrom": [10.5, 10.5, 29.0], "elements": "O Si O O O O Si O O O Si O O O Si O O Si O Si O Si O O O Si O Si Si O Si Si O O O O Si O O O O O Si O O O O O Si Si Si Si O O O O O O O O Si O O Si Si Si O O Si O Si O Hf O O O Hf Hf Hf O O O Hf Hf O O O Hf Hf O O Hf O O O O Hf O O Hf Hf Hf O O O O O O Hf O Hf O O O O O Hf O Hf Hf O Hf O Hf O O O O O O Hf O Hf O O O O O Hf Hf O O O O O Ti Ge O O O O Ge O O O O Ge O O Ti O Ge O O Ti O O Ti", "tags": "101011110110010110111010100010111101110000100001001010100100000101101100222222211122122112121111122112221122211121212121212121212211221212111211111111111111111111111111", "positions_angstrom": [[6.452, 2.27, 13.629], [9.276, 6.598, 8.732], [2.496, 0.406, 11.056], [2.996, 5.014, 5.015], [7.629, 0.766, 11.086], [8.328, 8.819, 11.875], [8.625, 4.504, 11.936], [10.266, 0.055, 11.41], [1.563, 6.036, 6.746], [8.446, 6.762, 10.17], [1.089, 0.999, 11.697], [9.256, 2.443, 7.3], [2.486, 1.594, 8.74], [8.598, 0.602, 13.434], [8.118, 1.306, 7.189], [6.781, 9.24, 9.808], [2.43, 6.87, 12.724], [5.619, 5.34, 8.286], [1.964, 4.94, 18.085], [3.434, 0.602, 9.752], [7.041, 4.597, 11.552], [3.418, 9.474, 7.269], [1.873, 6.597, 15.347], [8.483, 7.932, 8.214], [6.86, 6.477, 17.021], [4.455, 5.193, 5.718], [5.246, 6.572, 5.356], [1.819, 4.564, 6.083], [7.021, 3.13, 16.124], [4.248, 5.209, 7.376], [5.937, 5.912, 15.781], [0.675, 3.809, 10.232], [2.556, 8.958, 14.422], [1.903, 4.817, 10.648], [0.328, 7.123, 8.679], [6.248, 7.138, 11.428], [8.741, 10.444, 11.952], [5.616, 6.928, 14.594], [0.644, 3.569, 8.587], [4.739, 2.2, 7.432], [10.146, 8.079, 6.305], [4.772, 8.794, 6.694], [7.441, 8.002, 10.711], [6.522, 4.073, 7.767], [7.016, 1.912, 6.155], [3.622, 9.763, 8.872], [6.17, 6.789, 7.814], [5.06, 0.896, 10.081], [5.922, 2.996, 6.676], [5.887, 7.631, 6.441], [6.632, 0.415, 9.849], [8.675, 8.676, 6.788], [9.702, 4.408, 10.692], [8.685, 10.321, 6.837], [0.824, 2.381, 10.916], [0.257, 4.085, 5.98], [2.465, 3.141, 6.604], [8.94, 5.822, 12.819], [2.119, 8.528, 7.122], [7.323, 1.287, 8.603], [10.026, 3.853, 7.433], [3.101, 0.407, 6.536], [5.366, 3.873, 5.416], [5.75, 5.559, 11.334], [0.922, 7.451, 7.185], [8.039, 2.102, 13.772], [8.82, 3.157, 12.823], [9.201, 5.213, 7.833], [1.788, 7.572, 14.033], [5.269, 5.302, 9.813], [3.167, 1.871, 7.284], [7.318, 8.254, 5.951], [9.693, 2.41, 22.455], [8.338, 9.414, 23.916], [3.087, 5.91, 23.925], [8.337, 5.91, 23.917], [9.706, 5.909, 22.448], [7.036, 4.158, 23.554], [9.705, 9.411, 22.447], [9.506, 5.813, 20.305], [6.965, 2.517, 20.069], [6.395, 8.043, 19.28], [1.791, 7.66, 23.555], [7.042, 7.661, 23.547], [4.14, 5.964, 20.31], [8.279, 0.674, 21.965], [5.888, 2.412, 23.983], [8.372, 0.83, 19.839], [8.144, 7.439, 19.895], [3.029, 4.152, 21.974], [10.018, 4.044, 18.432], [1.783, 0.662, 23.562], [7.29, 3.362, 17.736], [4.141, 9.475, 20.293], [9.955, 0.951, 18.421], [4.186, 0.728, 18.331], [5.311, 9.449, 18.225], [0.635, 2.41, 23.985], [5.558, 4.158, 22.17], [5.584, 2.268, 18.591], [3.008, 4.181, 19.798], [4.453, 5.91, 22.453], [0.31, 4.158, 22.172], [5.898, 5.915, 23.975], [0.821, 2.464, 16.31], [9.474, 2.448, 20.412], [3.042, 7.662, 21.971], [5.557, 0.664, 22.171], [4.441, 2.412, 22.462], [6.718, 0.41, 18.772], [2.875, 0.664, 19.857], [7.04, 5.629, 19.739], [5.899, 9.409, 23.977], [3.828, 2.57, 13.579], [5.568, 7.662, 22.159], [9.278, 7.383, 18.267], [7.036, 0.663, 23.554], [4.12, 2.385, 20.325], [4.453, 9.412, 22.455], [2.02, 2.58, 14.501], [3.079, 2.413, 23.943], [2.716, 7.796, 19.901], [8.28, 4.151, 21.966], [8.31, 4.018, 19.715], [0.646, 5.914, 23.979], [9.163, 9.395, 20.099], [3.087, 9.413, 23.927], [1.599, 5.837, 20.307], [0.309, 0.665, 22.172], [3.028, 0.674, 21.976], [5.407, 6.178, 18.628], [1.222, 7.514, 18.475], [1.784, 4.157, 23.561], [8.33, 2.412, 23.934], [1.577, 9.608, 19.892], [0.32, 7.661, 22.162], [4.674, 4.146, 18.606], [8.293, 7.662, 21.961], [0.148, 9.324, 18.226], [5.915, 8.882, 14.967], [9.267, 6.63, 15.515], [0.645, 9.408, 23.978], [4.034, 7.719, 18.425], [4.38, 9.255, 16.368], [4.435, 5.186, 12.197], [2.747, 5.427, 16.426], [2.832, 9.944, 15.84], [6.528, 4.482, 15.363], [7.866, 8.448, 14.598], [1.769, 2.399, 19.182], [1.741, 4.19, 13.312], [2.652, 5.185, 12.232], [8.293, 2.478, 15.367], [3.025, 3.939, 15.744], [1.2, 1.232, 13.27], [6.772, 9.07, 16.79], [4.972, 1.613, 14.419], [1.727, 9.947, 17.181], [9.557, 9.278, 16.606], [9.138, 7.284, 13.837], [5.708, 2.111, 16.237], [0.397, 2.479, 17.956], [0.267, 7.991, 13.659], [3.267, 1.065, 15.425], [8.407, 7.932, 16.489], [5.332, 10.438, 14.0], [4.557, 5.866, 16.683], [0.446, 5.87, 18.916]]}, "structure_after_r2SCAN": {"cell_angstrom": [10.5, 10.5, 29.0], "elements": "O Si O O O O Si O O O Si O O O Si O O Si O Si O Si O O O Si O Si Si O Si Si O O O O Si O O O O O Si O O O O O Si Si Si Si O O O O O O O O Si O O Si Si Si O O Si O Si O Hf O O O Hf Hf Hf O O O Hf Hf O O O Hf Hf O O Hf O O O O Hf O O Hf Hf Hf O O O O O O Hf O Hf O O O O O Hf O Hf Hf O Hf O Hf O O O O O O Hf O Hf O O O O O Hf Hf O O O O O Ti Ge O O O O Ge O O O O Ge O O Ti O Ge O O Ti O O Ti", "tags": "101011110110010110111010100010111101110000100001001010100100000101101100222222211122122112121111122112221122211121212121212121212211221212111211111111111111111111111111", "positions_angstrom": [[6.652, 2.306, 13.605], [9.276, 6.598, 8.732], [2.553, 0.412, 11.059], [2.996, 5.014, 5.015], [7.684, 0.759, 11.065], [8.421, 8.819, 11.821], [8.743, 4.515, 11.909], [10.347, 0.069, 11.349], [1.563, 6.036, 6.746], [8.461, 6.752, 10.166], [1.156, 1.015, 11.679], [9.256, 2.443, 7.3], [2.486, 1.594, 8.74], [8.735, 0.576, 13.378], [8.118, 1.306, 7.189], [6.795, 9.241, 9.821], [2.592, 6.87, 12.572], [5.619, 5.34, 8.286], [2.28, 4.922, 17.985], [3.462, 0.608, 9.74], [7.159, 4.612, 11.554], [3.418, 9.474, 7.269], [2.172, 6.634, 15.218], [8.483, 7.932, 8.214], [7.141, 6.495, 16.906], [4.455, 5.193, 5.718], [5.246, 6.572, 5.356], [1.819, 4.564, 6.083], [7.284, 3.118, 16.042], [4.248, 5.209, 7.376], [6.227, 5.9, 15.674], [0.751, 3.821, 10.208], [2.836, 8.973, 14.264], [2.018, 4.796, 10.589], [0.328, 7.123, 8.679], [6.31, 7.143, 11.451], [8.826, 10.437, 11.884], [5.872, 6.905, 14.491], [0.644, 3.569, 8.587], [4.739, 2.2, 7.432], [10.146, 8.079, 6.305], [4.772, 8.794, 6.694], [7.481, 8.006, 10.697], [6.522, 4.073, 7.767], [7.016, 1.912, 6.155], [3.622, 9.763, 8.872], [6.17, 6.789, 7.814], [5.087, 0.896, 10.072], [5.922, 2.996, 6.676], [5.887, 7.631, 6.441], [6.653, 0.413, 9.845], [8.675, 8.676, 6.788], [9.8, 4.459, 10.661], [8.685, 10.321, 6.837], [0.889, 2.411, 10.933], [0.257, 4.085, 5.98], [2.465, 3.141, 6.604], [9.088, 5.819, 12.8], [2.119, 8.528, 7.122], [7.323, 1.287, 8.603], [10.026, 3.853, 7.433], [3.101, 0.407, 6.536], [5.366, 3.873, 5.416], [5.853, 5.553, 11.337], [0.922, 7.451, 7.185], [8.237, 2.089, 13.713], [8.989, 3.157, 12.766], [9.201, 5.213, 7.833], [2.033, 7.598, 13.896], [5.336, 5.307, 9.828], [3.167, 1.871, 7.284], [7.318, 8.254, 5.951], [9.965, 2.39, 22.342], [8.61, 9.394, 23.802], [3.359, 5.89, 23.812], [8.61, 5.889, 23.804], [9.978, 5.889, 22.335], [7.308, 4.137, 23.441], [9.978, 9.391, 22.333], [9.797, 5.803, 20.189], [7.258, 2.491, 19.962], [6.676, 8.017, 19.172], [2.063, 7.639, 23.442], [7.315, 7.64, 23.433], [4.426, 5.949, 20.202], [8.551, 0.654, 21.852], [6.16, 2.392, 23.87], [8.656, 0.806, 19.727], [8.427, 7.425, 19.778], [3.302, 4.132, 21.861], [10.315, 4.016, 18.331], [2.055, 0.642, 23.449], [7.578, 3.356, 17.652], [4.423, 9.448, 20.188], [10.248, 0.925, 18.332], [4.461, 0.693, 18.222], [5.594, 9.424, 18.105], [0.907, 2.39, 23.872], [5.83, 4.137, 22.057], [5.867, 2.232, 18.484], [3.302, 4.15, 19.68], [4.725, 5.89, 22.34], [0.582, 4.137, 22.059], [6.17, 5.895, 23.862], [1.092, 2.451, 16.226], [9.756, 2.43, 20.302], [3.314, 7.642, 21.858], [5.829, 0.644, 22.057], [4.713, 2.391, 22.349], [6.994, 0.382, 18.682], [3.16, 0.639, 19.744], [7.344, 5.614, 19.61], [6.171, 9.388, 23.863], [4.012, 2.505, 13.455], [5.84, 7.642, 22.046], [9.559, 7.413, 18.158], [7.308, 0.643, 23.441], [4.401, 2.351, 20.221], [4.725, 9.392, 22.341], [2.226, 2.568, 14.405], [3.351, 2.393, 23.83], [3.014, 7.772, 19.783], [8.552, 4.131, 21.853], [8.588, 3.994, 19.583], [0.918, 5.893, 23.866], [9.448, 9.378, 20.018], [3.359, 9.393, 23.814], [1.891, 5.808, 20.218], [0.581, 0.644, 22.058], [3.3, 0.654, 21.863], [5.698, 6.148, 18.518], [1.513, 7.477, 18.373], [2.057, 4.137, 23.448], [8.602, 2.392, 23.821], [1.871, 9.58, 19.765], [0.592, 7.641, 22.049], [4.97, 4.117, 18.529], [8.565, 7.642, 21.848], [0.424, 9.29, 18.107], [6.153, 8.866, 14.857], [9.56, 6.664, 15.434], [0.917, 9.387, 23.865], [4.315, 7.681, 18.303], [4.621, 9.217, 16.258], [4.563, 5.134, 12.215], [3.028, 5.436, 16.299], [3.092, 9.926, 15.707], [6.849, 4.482, 15.276], [8.116, 8.448, 14.516], [2.057, 2.376, 19.083], [1.907, 4.189, 13.269], [2.79, 5.166, 12.151], [8.542, 2.428, 15.304], [3.285, 3.95, 15.611], [1.293, 1.23, 13.26], [7.019, 9.09, 16.668], [5.178, 1.61, 14.339], [1.983, 9.885, 17.04], [9.79, 9.326, 16.523], [9.386, 7.299, 13.754], [5.951, 2.132, 16.189], [0.677, 2.449, 17.868], [0.506, 8.038, 13.569], [3.516, 1.069, 15.369], [8.667, 7.958, 16.382], [5.582, 10.444, 13.93], [4.859, 5.798, 16.585], [0.754, 5.842, 18.825]]}, "run_times": ["melt and quench of 2 cells with the learned potential PET-MAD, 64 runs (168 atoms): 2,103 to 5,665 s each on 4 vCPUs (AMD EPYC, Intel Xeon).", "r²SCAN relaxation, 126 runs (168 atoms): 106 to 608 s each on 16 vCPUs (AMD EPYC, Intel Xeon).", "HSE06 single point, 4 runs (168 atoms): 455 to 755 s each on 16 vCPUs (AMD EPYC)."]}